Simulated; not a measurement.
{"material": "amorphous SiO₂/largely crystalline HfO₂ with an oxide layer of 75% Lu and 25% Ga", "family": "dipole layers between amorphous silica and largely crystalline hafnia", "design": {"dopant": "Ga", "codopant": "Lu", "share": 75}, "added_cations_1e14_per_cm2": {"Ga": 1.81, "Lu": 5.44}, "method": "Learned potentials made this structure. NEP89 quenched the two films, and PET-MAD relaxed them, and then, with every mass set to 25 u, melted the middle of the stack at 5000 K, held it at 3200 K for 4.5 ps, cooled it to 1400 K in 9 ps and then to 100 K, and relaxed it. r²SCAN at 500 eV (PAW, Γ point, dipole correction) then relaxed it for up to 12 steps, towards 0.12 eV/Å. Atoms tagged 0 stayed where the potentials put them, and those tagged 2 moved as one body. The undoped stacks' and crystalline oxides' values were calculated beforehand in the DFT code, with the same PAW files. A threshold shift is the vacuum step of a blank, which is the same stack with a layer of HfO₂, less this stack's.", "check_against_measurements": "This method missed its check: for six elements, differences between mean shifts were 0.32 V off, where 0.25 was allowed and predicting no change gives 0.44. That supports a large change's direction, and not its size. The other quantities are unchecked. No measured shift was compared for Ga. No measured shift was compared for Lu.", "limits": "There is no silicon channel, gate metal or fixed charge, and the layer was put at the interface by hand. The potentials have no explicit long-range electrostatics. PET-MAD's energies favour large dipoles more than r²SCAN's do, so it probably exaggerates differences between layers. The slab's free faces can set its gap. The melt's height is fixed by an assumed volume for each oxide, which the added thickness mostly repeats.", "note": "This is one small glass. Its step scatters from glass to glass by 0.6 to 1.2 V, depending on the layer, so only the mean of many is a prediction. A state's shares are as the DFT code divides it among the atoms, and another division would give other shares.", "zero_of_the_shifts": "The blank only adds HfO₂ to HfO₂, which should shift nothing, yet its vacuum step lies 0.26 ± 0.05 V from that of the stack with no layer, for an unknown cause. So the zero of these shifts is unsure by about that much, and those from the blank were mostly more negative than the measured ones. This layer's mean shift is negative from the blank and positive from the stack with no layer, so the calculation doesn't show which way it moves a threshold.", "threshold_shift_of_all_cells_V": {"mean": -0.138, "standard_error": 0.07, "cells": 128, "mean_from_the_stack_with_no_layer": 0.127}, "r2SCAN": {"vacuum_step_hafnia_less_silica_eV": -0.09, "slab_gap_eV": 3.912, "highest_filled_state_shares": {"Si": 0.0, "O": 0.95, "Hf": 0.05, "Lu": 0.0, "Ga": 0.0}, "lowest_empty_state_shares": {"Si": 0.05, "O": 0.6, "Hf": 0.21, "Lu": 0.07, "Ga": 0.08}, "threshold_shift_V": -0.761, "largest_force_left_eV_per_angstrom": 0.066, "dopants": {"Ga": {"effective_coordination_number": 3.96, "oxygen_bond_angstrom": 1.866, "share_of_its_oxygens_on_Si": 0.0, "share_of_its_oxygens_on_Hf": 0.88}, "Lu": {"effective_coordination_number": 4.86, "oxygen_bond_angstrom": 2.182, "share_of_its_oxygens_on_Si": 0.29, "share_of_its_oxygens_on_Hf": 0.67}}, "Si_O_Si_bridges": 44, "oxygens_on_one_Si": 8, "O_O_bonds": 0}, "structure_from_the_learned_potentials": {"cell_angstrom": [10.5, 10.5, 29.0], "elements": "Si O Si O O O O O O Si O O O O Si Si O Si O Si O O O O Si O Si Si O O Si O O Si Si Si O O O Si O Si O O O Si Si Si Si O O O O O O O O O O O Si Si O O Si O O Si O O O O O O O Hf Hf O O Hf O O O Hf O O Hf O Hf O O Hf O Hf O O Hf Hf O O Hf O O Hf O O O O Hf Hf Hf O O O O O Hf O Hf O O O O O O O O Hf Hf O O O Hf Hf Hf O O O O O O Hf Hf O O O Lu Lu Lu O O O Lu O Ga O O O O Lu Ga O O Lu", "tags": "00010100001101010001111001111001111101100101001000011001000111011110001111212111112121212121211111221211212122221112212222211211122122121222122211111111111111111111", "positions_angstrom": [[9.522, 5.212, 6.464], [1.116, 10.161, 7.675], [8.882, 2.516, 6.458], [2.116, 9.643, 11.53], [2.77, 6.05, 5.632], [6.67, 2.927, 14.698], [8.828, 3.955, 5.681], [6.67, 3.954, 9.03], [2.35, 8.626, 5.75], [1.227, 9.735, 6.085], [0.97, 8.184, 13.225], [9.225, 5.432, 12.376], [7.623, 1.512, 6.191], [4.601, 8.332, 10.093], [9.323, 7.994, 6.404], [3.395, 4.43, 9.197], [2.025, 3.406, 5.37], [4.542, 7.228, 8.915], [2.175, 1.933, 7.42], [3.03, 0.338, 10.999], [8.418, 1.136, 10.582], [0.817, 1.777, 9.673], [2.598, 1.832, 11.584], [5.944, 7.46, 8.096], [6.15, 8.318, 6.716], [4.598, 0.159, 11.359], [8.18, 6.62, 11.86], [9.905, 7.881, 9.59], [2.944, 0.364, 9.389], [8.635, 5.38, 7.832], [1.447, 2.0, 5.963], [6.877, 9.586, 10.424], [6.194, 2.4, 11.085], [1.97, 8.513, 14.61], [9.423, 3.982, 11.751], [1.481, 2.78, 10.803], [1.71, 0.561, 5.242], [4.28, 3.114, 9.517], [5.549, 8.604, 12.558], [3.375, 7.465, 6.2], [9.518, 6.581, 5.622], [7.535, 1.71, 11.792], [7.717, 8.217, 6.296], [4.259, 5.76, 9.569], [3.365, 7.484, 7.826], [2.111, 4.739, 6.346], [1.733, 8.05, 11.702], [8.258, 4.146, 8.807], [6.875, 0.624, 7.357], [3.033, 4.495, 7.641], [9.944, 7.774, 7.91], [8.427, 7.798, 13.004], [8.46, 2.873, 12.508], [5.924, 9.937, 6.809], [8.842, 2.826, 8.056], [9.572, 9.422, 9.98], [4.935, 7.755, 5.745], [0.576, 4.932, 6.844], [10.242, 9.147, 5.716], [0.79, 7.607, 10.418], [8.219, 10.237, 9.796], [5.808, 2.681, 9.475], [5.98, 1.523, 8.349], [8.733, 7.024, 10.34], [5.445, 9.27, 11.112], [9.006, 4.124, 10.212], [6.667, 6.119, 11.808], [1.67, 0.915, 8.573], [10.326, 1.927, 6.086], [8.086, 10.448, 8.202], [2.102, 4.123, 10.129], [2.955, 7.077, 11.876], [0.381, 3.306, 18.102], [8.611, 9.991, 15.051], [1.424, 4.632, 23.753], [8.328, 9.788, 17.117], [8.43, 6.078, 22.223], [8.611, 0.664, 20.074], [6.26, 3.349, 18.613], [10.12, 7.108, 19.522], [5.906, 6.817, 14.834], [10.376, 5.887, 17.964], [6.672, 2.242, 21.747], [5.048, 4.948, 18.62], [1.418, 2.189, 23.69], [4.614, 8.704, 19.467], [3.173, 3.485, 23.33], [1.443, 6.058, 20.065], [6.674, 3.492, 23.334], [9.97, 5.923, 14.962], [4.927, 9.883, 23.75], [3.252, 1.68, 19.231], [10.171, 7.484, 21.732], [1.69, 4.831, 18.358], [4.814, 0.935, 20.157], [2.291, 1.152, 17.35], [5.956, 2.75, 16.585], [3.038, 7.623, 19.661], [6.677, 10.212, 21.936], [8.43, 9.89, 23.748], [3.837, 0.4, 16.016], [3.177, 4.956, 21.938], [4.798, 1.384, 17.669], [6.438, 7.821, 19.563], [10.174, 10.211, 21.926], [9.376, 8.724, 18.617], [3.172, 2.235, 21.742], [4.939, 6.253, 20.154], [4.928, 0.826, 22.228], [10.177, 8.738, 23.316], [1.425, 0.823, 22.215], [10.166, 2.238, 21.736], [7.513, 1.3, 16.878], [8.11, 7.844, 16.087], [8.286, 6.604, 20.07], [8.426, 2.196, 23.699], [4.928, 6.074, 22.226], [0.754, 8.429, 15.685], [3.179, 8.737, 23.32], [6.688, 7.49, 21.741], [3.181, 7.483, 21.737], [3.179, 10.208, 21.929], [4.921, 4.635, 23.758], [10.045, 0.409, 17.63], [6.912, 9.542, 18.524], [1.427, 7.442, 23.685], [3.1, 7.376, 14.686], [9.919, 4.58, 16.378], [10.367, 10.324, 19.545], [8.437, 7.446, 23.698], [6.676, 4.962, 21.944], [1.252, 8.639, 19.594], [8.425, 0.83, 22.221], [1.426, 6.069, 22.219], [9.67, 7.784, 14.668], [4.92, 2.192, 23.703], [3.322, 3.677, 18.993], [4.932, 7.442, 23.696], [8.426, 4.64, 23.754], [10.176, 4.956, 21.934], [1.695, 4.737, 16.341], [6.682, 8.74, 23.326], [10.173, 3.486, 23.326], [1.428, 9.883, 23.74], [0.394, 3.317, 11.862], [6.274, 6.554, 17.984], [4.8, 6.525, 12.802], [5.058, 2.768, 13.369], [3.452, 5.489, 15.492], [5.482, 9.918, 15.674], [2.613, 9.988, 14.704], [7.063, 0.81, 13.013], [8.353, 1.628, 14.772], [4.275, 2.092, 15.17], [0.584, 1.82, 17.037], [10.105, 2.607, 15.624], [3.262, 6.249, 18.083], [1.51, 0.904, 20.005], [4.192, 4.613, 13.626], [6.675, 1.237, 19.264], [6.965, 6.265, 16.25], [4.993, 4.55, 16.629], [7.928, 4.704, 16.478], [6.662, 8.866, 14.349]]}, "structure_after_r2SCAN": {"cell_angstrom": [10.5, 10.5, 29.0], "elements": "Si O Si O O O O O O Si O O O O Si Si O Si O Si O O O O Si O Si Si O O Si O O Si Si Si O O O Si O Si O O O Si Si Si Si O O O O O O O O O O O Si Si O O Si O O Si O O O O O O O Hf Hf O O Hf O O O Hf O O Hf O Hf O O Hf O Hf O O Hf Hf O O Hf O O Hf O O O O Hf Hf Hf O O O O O Hf O Hf O O O O O O O O Hf Hf O O O Hf Hf Hf O O O O O O Hf Hf O O O Lu Lu Lu O O O Lu O Ga O O O O Lu Ga O O Lu", "tags": "00010100001101010001111001111001111101100101001000011001000111011110001111212111112121212121211111221211212122221112212222211211122122121222122211111111111111111111", "positions_angstrom": [[9.522, 5.212, 6.464], [1.116, 10.161, 7.675], [8.882, 2.516, 6.458], [2.047, 9.611, 11.456], [2.77, 6.05, 5.632], [6.494, 2.666, 14.434], [8.828, 3.955, 5.681], [6.67, 3.954, 9.03], [2.35, 8.626, 5.75], [1.227, 9.735, 6.085], [0.91, 8.053, 13.097], [9.184, 5.382, 12.324], [7.623, 1.512, 6.191], [4.548, 8.401, 10.011], [9.323, 7.994, 6.404], [3.395, 4.429, 9.198], [2.025, 3.406, 5.37], [4.542, 7.228, 8.915], [2.175, 1.933, 7.42], [2.996, 0.3, 10.988], [8.434, 1.152, 10.491], [0.815, 1.767, 9.674], [2.592, 1.808, 11.588], [5.944, 7.46, 8.096], [6.15, 8.318, 6.716], [4.554, 0.14, 11.396], [8.126, 6.54, 11.78], [9.867, 7.841, 9.575], [2.958, 0.384, 9.378], [8.635, 5.38, 7.832], [1.447, 2.0, 5.963], [6.832, 9.605, 10.366], [6.189, 2.327, 11.054], [1.91, 8.313, 14.475], [9.408, 3.927, 11.737], [1.474, 2.769, 10.806], [1.71, 0.561, 5.242], [4.287, 3.119, 9.522], [5.502, 8.496, 12.447], [3.375, 7.465, 6.2], [9.518, 6.581, 5.622], [7.55, 1.642, 11.736], [7.717, 8.217, 6.296], [4.268, 5.757, 9.56], [3.365, 7.484, 7.826], [2.111, 4.739, 6.346], [1.702, 7.997, 11.606], [8.258, 4.146, 8.807], [6.875, 0.624, 7.357], [3.033, 4.495, 7.641], [9.944, 7.774, 7.91], [8.367, 7.729, 12.895], [8.447, 2.808, 12.467], [5.924, 9.937, 6.809], [8.842, 2.826, 8.056], [9.531, 9.369, 10.011], [4.935, 7.755, 5.745], [0.576, 4.932, 6.844], [10.242, 9.147, 5.716], [0.769, 7.546, 10.333], [8.21, 10.222, 9.787], [5.812, 2.678, 9.467], [5.98, 1.523, 8.349], [8.693, 6.957, 10.271], [5.415, 9.267, 11.068], [9.039, 4.076, 10.187], [6.626, 6.015, 11.69], [1.67, 0.915, 8.573], [10.326, 1.927, 6.086], [8.086, 10.448, 8.202], [2.104, 4.107, 10.127], [2.95, 7.057, 11.727], [0.204, 3.056, 17.926], [8.574, 9.782, 14.928], [1.202, 4.397, 23.488], [8.127, 9.615, 16.987], [8.208, 5.842, 21.958], [8.406, 0.445, 19.812], [6.092, 3.201, 18.385], [9.893, 6.878, 19.286], [5.854, 6.682, 14.618], [10.152, 5.63, 17.752], [6.451, 2.006, 21.482], [4.841, 4.743, 18.367], [1.196, 1.953, 23.425], [4.361, 8.469, 19.13], [2.951, 3.249, 23.064], [1.232, 5.822, 19.815], [6.452, 3.256, 23.068], [9.773, 5.799, 14.854], [4.706, 9.647, 23.485], [3.053, 1.476, 19.018], [9.949, 7.249, 21.467], [1.481, 4.587, 18.155], [4.608, 0.7, 19.901], [2.15, 0.945, 17.132], [5.823, 2.587, 16.344], [2.815, 7.381, 19.391], [6.456, 9.976, 21.671], [8.208, 9.654, 23.482], [3.744, 0.241, 15.848], [2.956, 4.72, 21.673], [4.662, 1.247, 17.453], [6.204, 7.618, 19.312], [9.952, 9.975, 21.661], [9.155, 8.515, 18.426], [2.95, 1.999, 21.477], [4.701, 6.049, 19.892], [4.706, 0.59, 21.962], [9.955, 8.503, 23.051], [1.203, 0.587, 21.95], [9.944, 2.003, 21.471], [7.382, 1.148, 16.705], [7.965, 7.671, 15.952], [8.063, 6.374, 19.808], [8.204, 1.961, 23.434], [4.706, 5.838, 21.961], [0.73, 8.198, 15.579], [2.957, 8.501, 23.055], [6.466, 7.254, 21.476], [2.959, 7.247, 21.472], [2.957, 9.972, 21.664], [4.7, 4.399, 23.493], [9.898, 0.187, 17.418], [6.687, 9.351, 18.347], [1.205, 7.206, 23.42], [3.023, 7.156, 14.513], [9.728, 4.367, 16.177], [10.181, 10.097, 19.332], [8.215, 7.21, 23.433], [6.454, 4.727, 21.679], [1.04, 8.4, 19.35], [8.203, 0.594, 21.956], [1.204, 5.833, 21.954], [9.583, 7.684, 14.586], [4.698, 1.956, 23.438], [3.132, 3.468, 18.773], [4.71, 7.207, 23.431], [8.205, 4.404, 23.489], [9.954, 4.72, 21.668], [1.447, 4.481, 16.117], [6.46, 8.504, 23.061], [9.951, 3.25, 23.06], [1.206, 9.647, 23.475], [0.395, 3.297, 11.872], [6.072, 6.352, 17.738], [4.746, 6.403, 12.712], [4.818, 2.617, 13.148], [3.203, 5.246, 15.328], [5.444, 9.829, 15.5], [2.565, 9.774, 14.534], [7.184, 0.573, 12.84], [8.236, 1.408, 14.649], [4.09, 1.917, 14.951], [0.434, 1.598, 16.835], [9.978, 2.405, 15.419], [3.037, 5.998, 17.787], [1.317, 0.679, 19.758], [4.028, 4.478, 13.422], [6.484, 1.109, 19.061], [6.84, 6.073, 16.046], [4.81, 4.348, 16.373], [7.713, 4.448, 16.227], [6.625, 8.727, 14.214]]}, "run_times": ["melt and quench of 2 cells with the learned potential PET-MAD, 64 runs (164 atoms): 2,304 to 6,166 s each on 4 vCPUs (AMD EPYC, Intel Xeon).", "r²SCAN relaxation, 128 runs (164 atoms): 111 to 1,505 s each on 16 vCPUs (AMD EPYC, Intel Xeon).", "HSE06 single point, 4 runs (164 atoms): 470 to 1,416 s each on 16 vCPUs (AMD EPYC, Intel Xeon)."]}